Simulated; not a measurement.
{"formula": "Ti5SiSb3", "space_group": "P6_3/mcm", "property": "optical response and colour of a metal", "method": {"name": "r²SCAN", "program": "dft", "known_error": "In our tests on 21 metals, its reflectance near 633 nm missed the measured one by 4 percentage points in the median, but by 19 to 28 in copper, TiN and AuAl₂, and in an earlier test by 38 in VN."}, "notes": ["The spectrum is that of independent particles, without local fields or spin–orbit coupling. The free electrons' damping isn't calculated, but taken as 0.1 eV. The transitions between bands are smeared by 0.1 eV, and their lifetimes, which would smooth peaks and dips, are left out.", "A reflectance is a flat surface's at normal incidence, and the colour is that of its mirror reflection in daylight. They and ε are means over polarisations. The film is free-standing and has that mean ε, and the sunlight is AM1.5G. The sphere is far smaller than the wavelength, and a value for a range is a mean over photon energy.", "The lowest plasmon is taken as the first energy at which ε₁ rises through zero with an ε₂ under 2, or under 5 if that zero is sharp. The strongest peak of energy loss can lie far higher. Over 8 eV ε₁ often grazes zero, so the plasmon can be many eV wide, and another zero could have counted. Its energy hasn't been tested against measurement."], "structure": {"cell": {"a": 8.185, "c": 5.476}, "sites": [["Ti", "4d", "1/3", "2/3", 0], ["Ti", "6g", 0.2606, 0, 0.25], ["Si", "2b", 0, 0, 0], ["Sb", "6g", 0.6057, 0, 0.25]], "relaxed_in": "r²SCAN", "starting_structure": "a guess, made by putting other elements into another crystal's structure, and relaxing or resizing it with learned potentials"}, "values": {"unscreened_plasma_energy_of_free_electrons_eV": 2.17, "least_unscreened_plasma_energy_over_polarisations_eV": 1.92, "polarisation_of_plasmon_and_onset": "along c", "lowest_plasmon_eV": 18.04, "interband_onset_eV": null, "reflectance_percent": {"450 nm": 45, "550 nm": 47, "633 nm": 48, "650 nm": 49}, "permittivity_at_633_nm": {"ε1": 1.6, "ε2": 16}, "interband_ε2": {"0.5 eV": 71, "0.75 eV": 54, "1 eV": 48, "1.25 eV": 33, "1.5 eV": 23, "2 eV": 16, "3 eV": 13, "5 eV": 11}, "colour_CIELAB": {"L*": 74, "a*": 0, "b*": 2, "C*": 2}, "sunlight_absorbed_by_an_opaque_piece_percent": 45, "daylight_through_a_10_nm_film_percent": 28, "width_of_hyperbolic_range_eV": 0.0, "absorption_of_a_small_sphere_in_water_um2_per_um3": {"400 to 700 nm": 15, "700 to 1350 nm": 5.4}, "mean_interband_ε2_from_800_to_2500_nm": 44}, "ground_state": {"method": "r²SCAN", "program": "dft", "energy_above_hull_meV_per_atom": 13, "magnetic_order": "none"}, "notes_on_the_results": {"notes": ["The free electrons' plasma energy is 2.17 eV (1.9 across c and 2.6 along c). The plasmon is given for light polarised along c, where the crystal conducts best. That polarisation's ε₁ first rises through zero at 0.62 eV, but with an ε₂ of 65 that is too damped to count as a plasmon. The lowest zero that is sharp, or has little loss, is the plasmon at 18.04 eV.", "For light polarised along c, the ε₂ of the transitions between bands is already over 1 at 0.3 eV, the lowest energy that is looked at, so no onset is given. A clear window, in which it stays under 1 just above the plasmon, is looked for only where the plasmon lies under 5 eV.", "At 633 nm, depending on the polarisation, it reflects 47% across c and 50% along c, a contrast of 4 points by the unrounded values.", "The absorption of a small sphere of it in water has no strong, clear peak between 0.5 and 5 eV, but rises to 43 μm² per μm³ by 5 eV. The sphere's plasmon needs ε₁ near −3.5 and a small ε₂.", "From 4.85 eV to 5.59 eV, ε₁ is negative for one polarisation and positive for another, and that is the widest of several such stretches. But to count as hyperbolic it has to be larger in size than ε₂ in both, and no such range is 0.05 eV wide. Within that stretch it comes nearest at 5.04 eV, where ε is 1.8 + 11i across c and −1.3 + 11i along c."]}, "run_times": {"this_property": ["r²SCAN single point with independent-particle optics (18 atoms, 216 k-points, 255 bands, k·p interpolation between the k-points): 2.4 min on 4 vCPUs (Intel Xeon)."]}}